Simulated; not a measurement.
{"formula": "Sr3Al2Si2", "space_group": "Immm", "property": "vacancy", "of": {"defect": "Sr vacancy", "site": ["Sr", "4j", 0.5, 0, 0.1848], "charge": 0}, "method": {"name": "r²SCAN supercell, relaxed in a fixed cell", "program": "dft", "known_error": "In 25 pure metals the vacancy's energy was 0.3 eV from the measured one on average and up to 1.1 eV off; no alloy or metallic compound was checked, and of magnetic compounds only two oxides, whose O vacancies were 0.3 and 0.9 eV too high."}, "notes": ["It is in a supercell of 56 atoms that repeats every 9.7 Å.", "Its cell was run without spin, so no moment was looked for.", "In the compound the chemical potential of Sr is at most its element's, and wherever it is lower, the vacancy costs less by as much.", "An element's sites are numbered in the order in which the structure lists them."], "structure": {"cell": {"a": 4.206, "b": 4.85, "c": 19.185}, "sites": [["Sr", "2a", 0, 0, 0], ["Sr", "4j", 0.5, 0, 0.1848], ["Al", "4i", 0, 0, 0.4331], ["Si", "4j", 0.5, 0, 0.3612]], "relaxed_in": "r²SCAN", "starting_structure": "a measured one from the Crystallography Open Database"}, "values": {"formation_energy_with_its_atom_put_in_its_element_eV": 2.2, "the_same_with_no_atom_moved_eV": 2.54, "element_as": "fcc Sr (space group Fm-3m, ferromagnetic in r²SCAN, unlike the real metal; the moments lower that metal by about 8 meV per Sr atom)", "change_of_net_moment_muB": null}, "ground_state": {"method": "r²SCAN", "program": "dft", "energy_above_hull_meV_per_atom": 0, "magnetic_order": "none"}, "notes_on_the_results": {"notes": ["Of the sites that DFT relaxed, the cheapest is Sr2.", "Relaxing moves the nearest atoms: 2 Al by 0.16 Å inwards; 5 Si by 0.12 Å outwards.", "A learned potential (PET-OMat) gave DFT its first guesses, and found no other low minimum by pushing the atoms around this vacancy. Also relaxed: Sr1, 0.84 eV higher (its largest move is Si's 0.11 Å). That comparison is only on the relaxation's coarser k-points."]}, "run_times": {"this_property": ["The learned potential PET-OMat, relaxations of a supercell with a vacancy (55 atoms, 2 defect positions): 30 s on 16 vCPUs (AMD EPYC).", "r²SCAN relaxation in a fixed cell, 3 runs (16 k-points): from 22 s (55 atoms, 5 steps) to 30 s (55 atoms, 4 steps) on 16 vCPUs (AMD EPYC), summing to 81 s.", "r²SCAN single point, 4 runs: from 17 s (55 atoms, 16 k-points) to 83 s (55 atoms, 108 k-points) on 16 vCPUs (AMD EPYC), summing to 2.4 min.", "r²SCAN single point (7 atoms, 128 k-points): 12 s on 4 vCPUs (AMD EPYC).", "Together these used 68 vCPU-minutes.", "Its runs, timed or not, include those on the perfect crystal, but not any shared ones behind its element's energy."]}}